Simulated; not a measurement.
{"formula": "Ti4ZnBi2", "space_group": "I4/mcm", "property": "a calculation that gave no result", "of": {"calculation": "magnetocrystalline anisotropy", "settings": {"functional": "r2SCAN", "self-consistent": false}}, "method": {"name": "magnetocrystalline anisotropy, for the crystal as relaxed in r²SCAN", "program": "dft"}, "notes": ["The remaining notes are on the crystal's structure and ground state.", "r²SCAN can give a metal moments that are too large, or that the real one lacks, and can choose the wrong order."], "structure": {"cell": {"a": 10.629, "c": 5.008}, "sites": [["Ti", "16k", 0.0869, 0.2062, 0], ["Zn", "4a", 0, 0, 0.25], ["Bi", "8h", 0.1403, 0.6403, 0]], "relaxed_in": "r²SCAN", "starting_structure": "a calculated one, made by putting other elements into a structure from the Materials Project or the Crystallography Open Database and relaxing it with the learned potential PET-OMat"}, "ground_state": {"method": "r²SCAN", "program": "dft", "energy_above_hull_meV_per_atom": 0, "magnetic_order": "ferromagnetic"}, "notes_on_the_results": {"notes": ["The anisotropy is not settled, since the spins' response to spin–orbit coupling could not be solved."]}, "run_times": {"this_calculation": ["r²SCAN single point with force-theorem magnetic anisotropy, stopped by an error (14 atoms, 192 k-points, spin-polarised): 66 s on 16 vCPUs (AMD EPYC)."]}}